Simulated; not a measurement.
{"formula": "MoF6", "space_group": "Pnma", "property": "effective masses", "method": {"name": "r²SCAN+rVV10 without spin–orbit coupling or phonons, as the bare bands' conductivity masses, averaged over each edge's carriers at 300 K", "program": "The DFT code and BoltzTraP2 26.3.1"}, "notes": ["A carrier's mass is the harmonic mean over directions.", "The distance to the next band is the least at one k-point, among the states within 0.1 eV of the edge.", "A density-of-states mass gives the effective density of states at 300 K, and can lie under the conductivity mass where a band isn't parabolic.", "The remaining notes are on the crystal's structure and ground state.", "In a crystal of molecules, the gap in r²SCAN+rVV10 was typically 35 to 45% narrower than by G₀W₀ in our tests."], "values": {"electron_mass_mₑ": 16, "electron_masses_by_direction_mₑ": {"along b": 14, "along a": 17, "along c": 19}, "electron_density_of_states_mass_mₑ": 14, "effective_density_of_conduction_states_at_300_K_per_cm3": 1.4e+21, "conduction_bottom_at": "Γ", "distance_to_the_next_conduction_band_eV": 0.0, "hole_mass_mₑ": 13, "hole_masses_by_direction_mₑ": {"along b": 7.8, "along c": 18, "along a": 22}, "hole_density_of_states_mass_mₑ": 13, "effective_density_of_valence_states_at_300_K_per_cm3": 1.2e+21, "valence_top_at": "Γ", "distance_to_the_next_valence_band_eV": 0.0}, "structure": {"cell": {"a": 9.173, "b": 8.395, "c": 4.865}, "sites": [["Mo", "4c", 0.1269, 0.25, 0.085], ["F", "4c", 0.0094, 0.25, 0.7813], ["F", "4c", 0.2437, 0.25, 0.3907], ["F", "8d", 0.0126, 0.0962, 0.2421], ["F", "8d", 0.2411, 0.0959, 0.9299]], "relaxed_in": "r²SCAN+rVV10", "starting_structure": "a measured one from the Crystallography Open Database"}, "ground_state": {"method": "r²SCAN+rVV10", "program": "dft", "energy_above_hull_meV_per_atom": 0, "magnetic_order": "none"}, "notes_on_the_results": {"notes": ["The remaining notes are on the crystal's structure and ground state.", "Its volume ends 6% smaller than in the measured structure from which it began. The calculation leaves out thermal and zero-point expansion."], "on_the_method": {"known_error": "We have no test on crystals of molecules or on bands as narrow as its electrons' and holes', whose masses depend strongly on the functional, and whose real carriers often hop as small polarons."}}, "run_times": {"this_property": ["r²SCAN+rVV10 single point with band energies, 5 runs (28 atoms, 24 k-points): from 9 s (bands at 36 k-points) to 43 s (bands at 320 k-points) on 16 vCPUs (AMD EPYC), summing to 1.9 min.", "BoltzTraP2, band interpolation and Boltzmann transport (28 atoms, 28 bands, 213 irreducible k-points): 7 s on 4 vCPUs (AMD EPYC).", "Together these used 31 vCPU-minutes."]}}